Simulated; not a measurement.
{"formula": "Ba2Ge2Bi", "space_group": "Cmmm", "property": "Bader charges", "method": {"name": "r²SCAN+rVV10, with Bader's analysis of the density", "program": "our DFT code", "known_error": "In our tests on over 100 crystals, our DFT code's and VASP's mean charges of an element differed by 0.01 e in the median, and by about 0.3 e at most, in perchlorates, where our DFT code's match a calculation with all the electrons."}, "notes": ["A Bader charge is not an oxidation state: in a salt it's usually smaller, and in an alloy it also counts how the atoms share the space.", "Our own script averages the atoms' charges, and gives any maximum of the density on a bond between two like atoms of a non-metal or metalloid to those atoms.", "Electrons between the atoms, as in an electride, count as an atom's unless the density has a maximum there.", "The values leave out spin–orbit coupling."], "structure": {"cell": {"a": 4.404, "b": 15.003, "c": 4.78}, "sites": [["Ba", "4i", 0, 0.1234, 0], ["Ge", "4j", 0, 0.2957, 0.5], ["Bi", "2c", 0.5, 0, 0.5]], "relaxed_in": "r²SCAN+rVV10", "starting_structure": "a calculated one from the Alexandria database"}, "values": {"mean_charges_e": {"Ba": 1.22, "Ge": -0.75, "Bi": -0.93}, "mean_basin_volumes_Å3": {"Ba": 28.3, "Ge": 28.9, "Bi": 43.5}}, "ground_state": {"method": "r²SCAN+rVV10", "program": "our DFT code", "energy_above_hull_meV_per_atom": 44, "magnetic_order": "none"}, "run_times": {"this_property": ["Our DFT code, r²SCAN+rVV10 single point with Bader charges (5 atoms, 576 k-points): 22 s on 4 vCPUs (AMD EPYC)."]}}